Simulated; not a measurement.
{"formula": "Ca2HfRuO6", "space_group": "P2_1/c", "property": "magnetic ground state among collinear orders", "method": {"name": "r²SCAN", "program": "dft", "known_error": "On oxides and halides that come out as metals without a U in our tests, it told rightly whether a magnet has a net moment or is an antiferromagnet in 25 of 44, and gave moments to 32 of 38 that have no magnetic order. Its competing phases and elements may have used one too. Put on one zero, their energies agreed within 0.13 meV per atom in nine of ten, but about one magnetic run in fifty ended in another state."}, "notes": ["The moments are spins alone, and a site's is that within a sphere whose radius is about 0.4 of its atom's shortest bond. That holds only a third to three quarters of a 4d or 5d ion's spin.", "A label such as O1 counts that element's sites, in the structure's order.", "The values with spin–orbit coupling rest on a further run, with no atom moved and the spins started along c. All the others leave it out.", "Without a U, r²SCAN can turn an insulating oxide or halide with moments into a metal.", "The magnetic orders were compared without spin–orbit coupling, which is strong on Ru, and can change which is lowest.", "r²SCAN can give a metal moments that are too large, or that the real one lacks, and can choose the wrong order."], "caution": "Some of these results are doubtful; see the notes after them.", "values": {"magnetic_order": "ferromagnetic", "kind_of_order_is_decided_in_this_method": true, "net_moment_μB_per_formula_unit": 2.0, "magnetisation_T": 0.19, "site_moments_μB": {"Ru": 1.16, "O1": 0.07, "O2": 0.08, "O3": 0.05}, "spin_polarisation_at_fermi_level_percent": -100, "whole_band_gap_of_the_insulating_spin_eV": 2.45, "with_spin_orbit": {"sizes_of_spin_moments_μB": {"Ru": 1.15}, "net_spin_moment_μB_per_formula_unit": 1.99}, "without_it_on_the_same_k_points": {"sizes_of_spin_moments_μB": {"Ru": 1.16}, "net_spin_moment_μB_per_formula_unit": 2.0}, "list_of_orders": [{"order": "parallel spins", "energy_meV_per_magnetic_atom": 0}, {"order": "spins opposed in all of the Ru–Ru pairs at 5.47 Å, none at 5.50 Å and none at 5.64 Å", "energy_meV_per_magnetic_atom": 9.1}, {"order": "spins opposed in all of the Ru–Ru pairs at 5.47 Å, half at 5.50 Å and none at 5.64 Å", "energy_meV_per_magnetic_atom": 10.6}, {"order": "spins opposed in none of the Ru–Ru pairs at 5.47 Å, half at 5.50 Å and none at 5.64 Å", "energy_meV_per_magnetic_atom": 10.7}]}, "structure": {"cell": {"a": 5.472, "b": 5.635, "c": 9.457, "beta": 124.37}, "sites": [["Ca", "4e", 0.2677, 0.0548, 0.7526], ["Hf", "2a", 0, 0, 0], ["Ru", "2d", 0.5, 0, 0.5], ["O", "4e", 0.1596, 0.028, 0.2561], ["O", "4e", 0.2546, 0.6994, 0.0482], ["O", "4e", 0.3518, 0.2058, 0.0501]], "relaxed_in": "r²SCAN", "starting_structure": "a calculated one from the Alexandria database"}, "ground_state": {"method": "r²SCAN", "program": "dft", "energy_above_hull_meV_per_atom": 25}, "notes_on_the_results": {"notes": ["By their coarse meshes of k-points, the list's energies can be several meV off.", "The polarisation is averaged over about 0.1 eV, and is negative since it favours the minority spin.", "This is the lowest state found from nine collinear starts. The list's distances and energies, per Ru, are from rougher runs with fewer k-points, on the structure relaxed from parallel spins. With the two compared states relaxed and with the full k-points, the best other state lies 8.0 meV per Ru higher. The gap depends on the magnetic order: on the k-points of the final runs in r²SCAN, an order with opposed spins at +8.0 meV per Ru has a gap of about 0.3 eV, where the given order has none. The list leaves out further states, from +13.3 up.", "It is a half-metal, with its gap in the majority spin."]}}